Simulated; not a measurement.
{"film": "Rh", "face": "Rh(111)", "precursor": "Rh(acac)3", "co_reactants": ["CH3CH2OH"], "abbreviations": {"Hacac": "acetylacetone (enol), C5H8O2", "acac": "acetylacetonate, C5H7O2"}, "about": "A calculated cycle of thermal atomic layer deposition (ALD), in growth on one face of the film itself, so it says nothing of nucleation on another material. Its values are calculated, and use a measurement only where they say so. The precursor and the process may never have been tried, and volatility wasn't calculated. * marks an adsorbed species, (g) a gas and (s) a solid. Formulas show which atoms are joined, and no multiple bonds.", "caveat": "In rev-vdW-DF2's tests of this slab with Cl, CO and an adatom, a finer k-mesh than the energies' moved an energy of adsorption by up to 0.01 eV (0.6%), a wider cell (where the site was the same) by 0.04 eV (2.1%), and more held layers by 0.06 eV (3.0%), where the percentages are of those energies' mean size. The clean slab has no moment in rev-vdW-DF2, but r²SCAN+rVV10 has a magnetic state that is 3 meV an atom lower, which isn't used.", "series": ["Thermal ALD on Rh(111) with CH3CH2OH, in which the metal's precursor changes", "Thermal ALD on Rh(111) from Rh(acac)3, in which the co-reactant changes", "Thermal ALD from Rh(acac)3 and CH3CH2OH, in which the film or its face changes"], "conditions": "Rh(acac)3 at 10 Pa for 2 s, then CH3CH2OH at 100 Pa for 10 s, each followed by 5 s in vacuum.", "method": {"slab": "The slab was cut from the crystal at rev-vdW-DF2's lattice (a = 3.811 Å), and is 6.6 Å thick, with its lowest 50% of atoms held.", "dft": "Plane-wave PAW DFT in our DFT code. Each adsorbed fragment and each step was calculated alone on a slab about 11 to 14 Å wide. Learned potentials proposed poses and paths, and rev-vdW-DF2 gave the structures and the adsorbates' harmonic vibrations. r²SCAN+rVV10, optB88-vdW and RPBE are single points on those. optB88-vdW is close kin to rev-vdW-DF2, so their agreement shows little. RPBE has no dispersion, and can leave a molecule unbound on those structures, which acts as a false barrier to its landing, so its kinetics means little for bulky precursors. r²SCAN+rVV10 would make this slab a magnet, so for states with a moment it ran without spin, and rev-vdW-DF2's change with spin was added. ", "network": "The steps were listed by rule: the loss of each ligand, the scissions of small fragments, chosen transfers of H and of ligands, and the ways to volatile products. A step outside that list may be faster. A metal complex or silane that any of our cycles doses is taken only in the pose in which it lands, even where a step makes it on the face. Some have a form that is lower by 0.2 to about 2 eV, so such a step can be far too slow. A larger ligand breaks down only by the one or two routes that a rough search with the learned potential PET-MAD found easiest, and takes H in one order. That choice matters: for one Ru precursor, adding other cycles' carbon fragments cut the growth 7 to 600 times, and the precursor's own deposition thousands of times.", "rates": "Harmonic transition-state theory, on the adsorbates' own modes less a saddle's lowest, with those under 50 cm⁻¹ raised to that, and ideal gases with their full entropy. There's no tunnelling, and equivalent paths count once. Diffusion and a molecule's landing in its adsorbed state are assumed to have no barrier. An atom joins or leaves a solid, with no barrier, as a bare adatom. On a flat face a lone one usually lies well above the solid, so the last ligand may leave more easily at a real step or island. A metal atom can also do so with one of the face's O, as at a kink, and in a further run with one halogen. Either can give etching, which may or may not be real. Where DFT's layers of a compound film's own elements, or of Al or Zn, gather into islands, atoms also pass straight between those and the solids, which can speed etching as well as growth, though a step's values are a lone adatom's. Other atoms first have to leave theirs.", "simulation": "Our own mean-field rate equations, with 15 sites a nm² and nothing fitted to measurements, ran from the clean face for up to 100 cycles. Residues can go on building up for thousands, so even a growth that isn't marked as still changing may later fall, or stop. By-products never return, one with a metal, Si or B but no C or H leaves no faster than its vapour pressure in that functional allows (where it isn't also a reactant, and the calculated solids and 100 Pa of O2 can make it up; RPBE's is often many powers of ten above the others', and can give false etching), and the face keeps its structure. In a cycle, residues stay on top and block the face, and a solid that their chemical potentials favour is only noted. The precursor was also run by itself, on the steps that all its cycles on this face share, and once more with its metal's carbides, nitrides, oxides and phosphides free to grow and one atomic layer of the film within reach. Any carbon of its own can also become graphite, with no barrier, in a third such run, and in no other. In those three its own O, and its N except on a nitride, are crowded as its other fragments are. No other solid has a surface of its own, so the model can miss the growth of an oxide that ends a real window. The cycles ended sooner only where they repeated exactly, or were very slow to integrate. Any others are marked as still changing if their deposit varied by over 5% plus 0.005 atoms a nm² in the last 30, unless they swing. A swing's mean can depend on the time steps. Bare foreign adatoms that are under 1e-20 a site name no solid, unless the face also holds islands of them, or bare carbon chains.", "crowding": "A fragment's binding weakens as in DFT's layers of it, or of one with the same two or more atoms other than H, and steeply beyond the densest, which a small cell can make too sharp for a large ligand. Any other, and NH3, is raised by the layer's spreading pressure times its van der Waals footprint, and if it's volatile by at most its binding. Any attraction in DFT's layers is left out, unless single atoms gather into islands. A gas with a calculated vapour pressure counts as volatile above 1e-4 Pa, a sharp switch that can itself start or stop the growth. Only this cycle's own layers lend their curves, so another cycle on this face may crowd the same fragment differently. A molecule that may lie on top of the layer takes almost no room, so one that evaporates slowly can pile up past a layer. A metal complex's saddle is raised as its reactants are, and any other by the mean of its two sides. There are no hydrogen bonds between unlike species, so NH3 and H2O are hindered too much. In 5678 of our rev-vdW-DF2 calculations of a fragment or a saddle in a layer of another, made after this rule was chosen, the mean rise was 0.52 eV, and 0.80 eV by this rule, whose mean error was 0.50 eV (77% of the rises' mean size). 40% of those layers were of O, CO, Cl or F, and 75% on pure metals. A full layer can jam, since a step's products need their whole size in it, which can give a false lack of growth. Growth can be very sensitive to those sizes: making one residue 7% smaller cut one cycle's a hundredfold, and giving fragments that differ only in H their own sizes, in place of one, moved some onsets by over 200 K, in several functionals alike. The model also assumes that H crowds only H, that bare metal atoms crowd only each other, that a co-reactant's own O, N, halogen, Si, B, Al or Zn species crowd only each other (but for O beside a halide or oxide precursor), and that all the rest crowd each other. In DFT's layers those groups do crowd each other. The assumption stands in for a real layer's defects and for reactions on top of it, so the groups' amounts can add up to more than a real face holds. One further run has a single group. Where a layer was calculated in two cells, and its lone fragment binds more strongly in the wider one than in the narrower, that gain is left out, as is any smaller repulsion."}, "checks_against_measurements": ["This model missed our pass mark against published processes (70% of each outcome right, and temperatures within 50 K, better than guessing their median and 75% in order). So did an earlier version, whose cases guided its changes. It ran at its own doses, on flat faces, and is fitted to no case, but wasn't built blind to any. Growth counted, self-limited or not, at any temperature that the paper tried, unless one foreign solid stayed favoured. The figures are rev-vdW-DF2's. Its new cases are too few for a pass. Of 6 processes that grew the metal, it grew it in 3, but all of those are just old cases with one more dose. In 6 that grew an oxide or a nitride, it grew no metal, but nothing else either. For 7 precursors, its temperatures of decomposition were a mean 219 K from the published ones (42% of the absolute temperature; +162 K with its sign), or 120 K (23%; +40 K) if their carbon can become graphite, against 85 K for guessing their median. Many of the published ones are only upper bounds, and one is disputed. On the old cases, which are no test of the changes, it grew the metal in 19 of the 24 that did (RPBE in 4, and rev-vdW-DF2 in 2 if every adsorbate crowds every other), and wrongly in 3 of the 11 that didn't. It was off by 78 K (16%; +58 K) in 18 lowest reported temperatures of growth, against 47 K for guessing, and by 267 K (50%; +255 K) in 8 of decomposition, or 126 K (24%; +37 K) with graphite, against 86 K. Temperatures outside 50 to 650 °C count as those ends, and without graphite 9 of the 15 precursors didn't decompose below 650 °C. Most of the processes that grew the metal burn the ligands of Ru, Rh or Ir, and none confirms the model's growth from a chloride, or of a silicide or an aluminide.", "Against the tabulated enthalpies of 26 whole reactions of 12 precursors (halides, carbonyls and RuO₄), for each molecule of precursor, the mean absolute error was 1.57 eV (47% of the mean size) in rev-vdW-DF2, 1.59 (47%) in r²SCAN+rVV10, 1.94 (57%) in optB88-vdW and 1.76 (52%) in RPBE. Every one was too far uphill in every method, so the methods' spread doesn't show this error. VASP repeated three of them in all but RPBE, and was a further 0.05 to 0.36 eV uphill (2% to 13% of the error). In rev-vdW-DF2, 93 differences between them of over 0.3 eV (5.1 on average) were 15% off, and 95% had the right sign. So rev-vdW-DF2 missed our pass mark (0.5 eV and 15%). For 3 that burn two precursors' ligands, the mean absolute error was 5.53 eV (8.9% of the mean size) in rev-vdW-DF2, 4.46 (7.1%) in r²SCAN+rVV10, 5.67 (9.1%) in optB88-vdW and 4.88 (7.8%) in RPBE. So rev-vdW-DF2 missed our pass mark (the same).", "Against 15 barriers of small molecules on Ru, Rh, Ir and NiAl, derived from measurements (three are those of functionals that match molecular beams, one of them RPBE), the mean absolute error was 0.41 eV (46% of the mean size) in rev-vdW-DF2, 0.50 (55%) in r²SCAN+rVV10, 0.35 (39%) in optB88-vdW and 0.16 (18%) in RPBE. On average rev-vdW-DF2 put the 7 from the gas 0.56 eV (77%) too low, the 5 splittings on the surface 0.29 eV (31%) too low and the 3 recombinations 0.28 eV (22%) too high. In rev-vdW-DF2, 29 differences between them of over 0.2 eV (0.87 on average) were 58% off, and 86% had the right sign. So rev-vdW-DF2 missed our pass mark (0.2 eV and 25%, with differences under 50% off and 85% right in sign). RPBE met it. Trends between faces are barely tested. No measured case had a halogen, a precursor or a large ligand, or was on Mo or a silicide.", "Against 9 binding energies of H, O and small molecules on Ru, Rh and Ir, derived from measurements, the mean absolute error was 0.33 eV (29% of the mean size) in rev-vdW-DF2, 0.49 (43%) in r²SCAN+rVV10, 0.33 (29%) in optB88-vdW and 0.29 (25%) in RPBE. In rev-vdW-DF2, all of them were too strong. RPBE's error is mostly that of NH₃ and two alkanes, which it binds too weakly or not at all. In rev-vdW-DF2, 7 differences between them of over 0.2 eV (0.61 on average) were 25% off, and 100% had the right sign. So rev-vdW-DF2 missed our pass mark (0.2 eV and 25%, with differences under 50% off and 85% right in sign). Trends between faces are barely tested. No measured case had a halogen, a precursor or a large ligand, or was on Mo or a compound."], "this_network": {"fragments": 63, "steps": {"with a saddle": 92, "with no saddle on their lowest proposed path": 1, "with an estimated top": 3}, "layers": 11}, "how_steps_are_given": "Each functional's list is the reaction energy and the barrier (electronic, in eV), and log10 of the rate constant per second at 200, 300 and 400 °C. All are for the bare face, and count from reactants that lie apart, so crowding changes them. A rate is the constant times each reactant's coverage, and a landing's is for one site at its dose's pressure. The bonds and the prefactor are rev-vdW-DF2's, and the prefactor goes with the electronic barrier at 300 °C. The lists of fastest steps rank only scissions, chosen transfers and desorption, and not additions or most other reverse steps, which may be faster.", "cycle": {"simulation": "rev-vdW-DF2's at 400 °C", "outcome": "no growth of Rh, with solid C favoured", "route": "A closed route for one unit of film, which doesn't run at any useful rate. It's pieced together from the commonest steps in any of that simulation's cycles, with a preference for taking up a co-reactant and for ordinary by-products.", "net": {"reaction": "Rh(acac)3(g) + 3/2 CH3CH2OH(g) → Rh(s) + 3 Hacac(g) + 3/2 CH3CHO(g)", "electronic energy, and free energy at 200, 300 and 400 °C with each gas at 1 bar, in eV": {"rev-vdW-DF2": [0.5, -1.58, -1.96, -2.32], "r²SCAN+rVV10": [0.97, -1.11, -1.48, -1.85], "optB88-vdW": [0.8, -1.28, -1.65, -2.02], "RPBE": [-0.15, -2.23, -2.61, -2.97]}, "agreement": "The functionals agree on the sign at 300 °C, where they differ by up to 1.13 eV, or 59% of its mean size.", "by_other_methods": {"about": "Enthalpy at 298 K, partly from measurement. The gases and the solid's free atoms are in each method, in Gaussians, with rev-vdW-DF2's vibrations. The atoms condense by their elements' measured enthalpies of sublimation (CRC Handbook, 2000), and a compound forms from its elements in rev-vdW-DF2. It has no spin–orbit coupling, whose lowering of a heavy atom would put deposition further downhill. No rate or simulation uses it. Against the tabulated enthalpies of 12 reductions of gaseous halides and oxides by H₂, the mean absolute error was 0.46 eV (20% of the mean size) in ωB97M-V, 0.55 (23%) in ωB97M(2) and 0.35 (15%) in CCSD(T). So ωB97M-V missed our pass mark (0.5 eV and 15%). On the 26 reactions by which the slabs' methods were checked, the mean absolute error was 0.72 eV (21% of the mean size) in ωB97M-V, 0.85 (25%) in ωB97M(2) and 0.32 (9.4%) in CCSD(T). On the 3 that burn ligands, the mean absolute error was 1.68 eV (2.7% of the mean size) in ωB97M-V, 1.68 (2.7%) in ωB97M(2) and 0.32 (2.1%) in CCSD(T) (on the 1 that gave a value). No scored case had Rh or Ir.", "enthalpy_at_25_°C_eV": {"ωB97M-V": -0.06, "ωB97M(2)": 0.47}}}, "doses": [{"dose": "Rh(acac)3", "sum": "Rh(acac)3(g) + 3 CHC* → Rh(s) + 3 Hacac(g) + 3 C2*", "steps": [{"step": "Rh(acac)3(g) → Rh(acac)3*", "rev-vdW-DF2": [-2.44, 0.0, 3.6, 3.6, 3.5], "r²SCAN+rVV10": [-3.27, 0.0, 3.6, 3.6, 3.5], "optB88-vdW": [-2.52, 0.0, 3.6, 3.6, 3.5], "RPBE": [1.55, 1.55, -21.9, -19.1, -17.1]}, {"step": "Rh(acac)3* → Rh(acac)2* + acac*", "note": "Its top isn't a converged saddle, but is held where a learned potential's was.", "rev-vdW-DF2": [-1.3, 0.82, 5.0, 6.5, 7.5], "r²SCAN+rVV10": [-1.54, 0.94, 3.7, 5.4, 6.6], "optB88-vdW": [-1.12, 0.77, 5.5, 6.9, 7.9], "RPBE": [-0.33, 0.83, 4.8, 6.4, 7.4], "log10_prefactor": 13.7}, {"step": "Rh(acac)2* → Rh(acac)* + acac*", "note": "Its top is the highest of several saddles.", "rev-vdW-DF2": [0.8, 1.12, 2.2, 4.3, 5.8], "r²SCAN+rVV10": [0.98, 1.29, 0.4, 2.9, 4.6], "optB88-vdW": [0.78, 1.1, 2.5, 4.5, 6.0], "RPBE": [0.25, 0.79, 5.8, 7.3, 8.3], "bonds_at_the_saddle": "Rh–O 2.73 Å", "log10_prefactor": 14.2}, {"step": "CHC* → C2* + H*", "times": "3", "rev-vdW-DF2": [0.56, 1.32, 0.6, 2.9, 4.5], "r²SCAN+rVV10": [0.49, 1.31, 0.7, 2.9, 4.5], "optB88-vdW": [0.6, 1.36, 0.2, 2.6, 4.2], "RPBE": [0.59, 1.35, 0.3, 2.6, 4.2], "bonds_at_the_saddle": "C–H 1.63 Å", "log10_prefactor": 14.5}, {"step": "Rh(acac)* + H* → Rh* + Hacac*", "note": "Its top is the highest of several saddles.", "rev-vdW-DF2": [0.25, 1.12, 1.5, 3.5, 4.9], "r²SCAN+rVV10": [0.26, 1.26, 0.0, 2.3, 3.8], "optB88-vdW": [0.34, 1.16, 1.1, 3.1, 4.6], "RPBE": [0.57, 1.36, -1.1, 1.3, 3.0], "bonds_at_the_saddle": "Rh–O 2.03 Å, O–H 1.41 Å", "log10_prefactor": 13.3}, {"step": "acac* + H* → Hacac*", "times": "2", "rev-vdW-DF2": [0.11, 0.88, 3.7, 5.3, 6.4], "r²SCAN+rVV10": [0.18, 0.99, 2.5, 4.3, 5.6], "optB88-vdW": [0.11, 0.92, 3.2, 4.9, 6.1], "RPBE": [0.06, 0.9, 3.5, 5.1, 6.3], "bonds_at_the_saddle": "O–H 1.39 Å", "log10_prefactor": 13.0}, {"step": "Hacac* → Hacac(g)", "times": "3", "rev-vdW-DF2": [1.58, 1.58, 3.0, 5.9, 7.9], "r²SCAN+rVV10": [2.06, 2.06, -2.1, 1.7, 4.3], "optB88-vdW": [1.57, 1.57, 3.2, 6.0, 8.0], "RPBE": [-0.33, 0.0, 13.0, 13.1, 13.1], "log10_prefactor": 19.8}, {"step": "Rh* → Rh(s)", "reaction_energy_eV": {"rev-vdW-DF2": -1.55, "r²SCAN+rVV10": -1.62, "optB88-vdW": -1.47, "RPBE": -1.36}}]}, {"dose": "CH3CH2OH", "sum": "3/2 CH3CH2OH(g) + 3 C2* → 3/2 CH3CHO(g) + 3 CHC*", "steps": [{"step": "CH3CH2OH(g) → CH3CH2OH*", "times": "3/2", "rev-vdW-DF2": [-0.75, 0.0, 5.1, 5.0, 5.0], "r²SCAN+rVV10": [-0.95, 0.0, 5.1, 5.0, 5.0], "optB88-vdW": [-0.81, 0.0, 5.1, 5.0, 5.0], "RPBE": [0.05, 0.05, 0.6, 0.9, 1.2]}, {"step": "CH3CH2OH* → CH3CH2O* + H*", "times": "3/2", "rev-vdW-DF2": [-0.24, 0.8, 6.5, 7.6, 8.4], "r²SCAN+rVV10": [-0.34, 0.84, 6.0, 7.2, 8.0], "optB88-vdW": [-0.19, 0.85, 6.0, 7.2, 8.0], "RPBE": [-0.02, 0.95, 4.9, 6.2, 7.2], "bonds_at_the_saddle": "O–H 1.54 Å", "log10_prefactor": 14.6}, {"step": "CH3CH2O* → CH3CHO* + H*", "times": "3/2", "rev-vdW-DF2": [-0.16, 0.58, 8.0, 8.8, 9.4], "r²SCAN+rVV10": [-0.23, 0.56, 8.2, 9.0, 9.6], "optB88-vdW": [-0.08, 0.66, 7.1, 8.1, 8.8], "RPBE": [0.02, 0.7, 6.7, 7.8, 8.5], "bonds_at_the_saddle": "C–H 1.50 Å", "log10_prefactor": 13.9}, {"step": "CH3CHO* → CH3CHO(g)", "times": "3/2", "rev-vdW-DF2": [1.0, 1.0, 7.9, 9.6, 10.7], "r²SCAN+rVV10": [1.28, 1.28, 4.9, 7.1, 8.7], "optB88-vdW": [1.0, 1.0, 7.8, 9.5, 10.7], "RPBE": [-0.02, 0.0, 13.0, 13.1, 13.1], "log10_prefactor": 18.4}, {"step": "C2* + H* → CHC*", "times": "3", "rev-vdW-DF2": [-0.56, 0.76, 5.5, 6.9, 7.9], "r²SCAN+rVV10": [-0.49, 0.82, 4.8, 6.4, 7.4], "optB88-vdW": [-0.6, 0.76, 5.5, 6.9, 7.9], "RPBE": [-0.59, 0.76, 5.5, 6.9, 7.9], "bonds_at_the_saddle": "C–H 1.63 Å", "log10_prefactor": 13.6}]}]}, "competing_reactions": {"fastest_steps_of_each_reactant_and_ligand": {"Rh(acac)3*": [{"step": "Rh(acac)3* → Rh(CH3C(O)CHC(CH2)O)(acac)2* + H*", "rev-vdW-DF2": [-1.2, 0.39, 10.1, 10.6, 10.9], "r²SCAN+rVV10": [-1.55, 0.33, 10.7, 11.1, 11.4], "optB88-vdW": [-1.04, 0.5, 8.9, 9.6, 10.1], "RPBE": [0.23, 0.5, 8.9, 9.6, 10.1], "bonds_at_the_saddle": "C–H 1.39 Å", "log10_prefactor": 14.0}, {"step": "Rh(acac)3* → Rh(acac)2* + acac*", "values": "as above"}, {"step": "Rh(acac)3* → Rh(acac)3(g)", "rev-vdW-DF2": [2.44, 2.44, -4.0, 0.6, 3.9], "r²SCAN+rVV10": [3.27, 3.27, -12.9, -6.7, -2.4], "optB88-vdW": [2.52, 2.52, -4.8, 0.0, 3.3], "RPBE": [-1.55, 0.0, 13.0, 13.1, 13.1], "log10_prefactor": 22.1}], "CH3CH2OH*": [{"step": "acac* + CH3CH2OH* → Hacac* + CH3CH2O*", "rev-vdW-DF2": [-0.13, 0.11, 11.7, 11.7, 11.7], "r²SCAN+rVV10": [-0.17, 0.14, 11.4, 11.4, 11.5], "optB88-vdW": [-0.09, 0.13, 11.5, 11.5, 11.5], "RPBE": [0.04, 0.3, 9.6, 10.0, 10.3], "bonds_at_the_saddle": "O–H 1.41 Å, O–H 1.09 Å", "log10_prefactor": 12.7}, {"step": "CH3CH2OH* → CH3CH2OH(g)", "rev-vdW-DF2": [0.75, 0.75, 8.9, 10.1, 11.0], "r²SCAN+rVV10": [0.95, 0.95, 6.8, 8.4, 9.5], "optB88-vdW": [0.81, 0.81, 8.3, 9.6, 10.5], "RPBE": [-0.05, 0.0, 13.0, 13.1, 13.1], "log10_prefactor": 16.8}, {"step": "CH3CH2OH* → CH3CHOH* + H*", "rev-vdW-DF2": [-0.14, 0.68, 7.4, 8.4, 9.1], "r²SCAN+rVV10": [-0.23, 0.71, 7.0, 8.1, 8.8], "optB88-vdW": [-0.05, 0.77, 6.4, 7.6, 8.4], "RPBE": [0.11, 0.73, 6.8, 7.9, 8.7], "bonds_at_the_saddle": "C–H 1.54 Å", "log10_prefactor": 14.3}], "acac*": [{"step": "acac* + CH3CH2OH* → Hacac* + CH3CH2O*", "values": "as above"}, {"step": "acac* → CH3C(O)CHC(CH2)O* + H*", "rev-vdW-DF2": [-0.29, 0.39, 10.5, 11.1, 11.4], "r²SCAN+rVV10": [-0.41, 0.32, 11.2, 11.6, 11.9], "optB88-vdW": [-0.25, 0.46, 9.8, 10.4, 10.9], "RPBE": [-0.26, 0.43, 10.1, 10.7, 11.2], "bonds_at_the_saddle": "C–H 1.42 Å", "log10_prefactor": 14.5}]}, "the_precursor_alone": {"about": "One dose and purge of the precursor on the clean face at 400 °C, in rev-vdW-DF2's simulation.", "gases_given_off_less_taken_up_per_nm2": {"H2(g)": 6.1, "CO(g)": 3.5, "Rh(acac)3(g)": -0.58}, "left_on_each_nm2": {"C*": 4.0, "C2*": 0.59}, "one_of_its_routes": "Rh(acac)3(g) → Rh(s) + 6 CO(g) + 21/2 H2(g) + 9 C*", "steps": [{"step": "Rh(acac)3(g) → Rh(acac)3*", "values": "as above"}, {"step": "Rh(acac)3* → Rh(CH3C(O)CHC(CH2)O)(acac)2* + H*", "values": "as above"}, {"step": "Rh(CH3C(O)CHC(CH2)O)(acac)2* → Rh(acac)2* + CH3C(O)CHC(CH2)O*", "rev-vdW-DF2": [-0.39, 0.96, 4.5, 6.2, 7.5], "r²SCAN+rVV10": [-0.4, 1.09, 3.1, 5.1, 6.5], "optB88-vdW": [-0.33, 0.92, 5.0, 6.6, 7.8], "RPBE": [-0.82, 0.56, 8.7, 9.8, 10.5], "bonds_at_the_saddle": "Rh–O 2.72 Å", "log10_prefactor": 14.7}, {"step": "Rh(acac)2* → Rh(CH3C(O)CHC(CH2)O)(acac)* + H*", "rev-vdW-DF2": [-0.42, 0.42, 10.5, 11.1, 11.5], "r²SCAN+rVV10": [-0.53, 0.39, 10.7, 11.3, 11.7], "optB88-vdW": [-0.36, 0.47, 9.9, 10.6, 11.1], "RPBE": [-0.28, 0.41, 10.6, 11.2, 11.6], "bonds_at_the_saddle": "C–H 1.41 Å", "log10_prefactor": 14.8}, {"step": "Rh(CH3C(O)CHC(CH2)O)(acac)* → Rh(acac)* + CH3C(O)CHC(CH2)O*", "note": "Its top is the highest of several saddles.", "rev-vdW-DF2": [0.93, 1.29, 0.2, 2.7, 4.3], "r²SCAN+rVV10": [1.1, 1.36, -0.5, 2.1, 3.8], "optB88-vdW": [0.89, 1.26, 0.6, 2.9, 4.6], "RPBE": [0.27, 1.07, 2.7, 4.7, 6.0], "bonds_at_the_saddle": "Rh–O 2.47 Å", "log10_prefactor": 14.0}, {"step": "Rh(acac)* → Rh(CH3C(O)CHC(CH2)O)* + H*", "rev-vdW-DF2": [-0.53, 0.35, 9.9, 10.3, 10.6], "r²SCAN+rVV10": [-0.7, 0.29, 10.5, 10.8, 11.0], "optB88-vdW": [-0.42, 0.46, 8.8, 9.4, 9.8], "RPBE": [-0.15, 0.61, 7.1, 8.0, 8.7], "bonds_at_the_saddle": "C–H 1.40 Å", "log10_prefactor": 13.4}, {"step": "Rh(CH3C(O)CHC(CH2)O)* → Rh* + CH3C(O)CHC(CH2)O*", "rev-vdW-DF2": [0.39, 0.71, 5.3, 6.6, 7.6], "r²SCAN+rVV10": [0.37, 0.68, 5.6, 6.9, 7.8], "optB88-vdW": [0.41, 0.71, 5.3, 6.6, 7.6], "RPBE": [0.4, 0.77, 4.7, 6.2, 7.2], "bonds_at_the_saddle": "Rh–O 2.38 Å", "log10_prefactor": 12.9}, {"step": "CH3C(O)CHC(CH2)O* → CH2C(O)CHC(CH2)O* + H*", "times": "3", "rev-vdW-DF2": [-0.4, 0.26, 10.7, 10.9, 11.1], "r²SCAN+rVV10": [-0.52, 0.2, 11.3, 11.4, 11.6], "optB88-vdW": [-0.29, 0.39, 9.3, 9.8, 10.2], "RPBE": [-0.12, 0.52, 7.9, 8.7, 9.2], "bonds_at_the_saddle": "C–H 1.44 Å", "log10_prefactor": 13.2}, {"step": "CH2C(O)CHC(CH2)O* → CH2C(O)CHC(CH)O* + H*", "times": "3", "rev-vdW-DF2": [0.54, 1.13, 3.2, 5.1, 6.4], "r²SCAN+rVV10": [0.63, 1.24, 2.0, 4.1, 5.5], "optB88-vdW": [0.62, 1.2, 2.4, 4.4, 5.8], "RPBE": [0.38, 0.99, 4.7, 6.3, 7.4], "bonds_at_the_saddle": "C–H 1.58 Å", "log10_prefactor": 15.0}, {"step": "CH2C(O)CHC(CH)O* → CH2C(O)CHCO* + CH*", "times": "3", "rev-vdW-DF2": [-0.68, 0.52, 7.8, 8.7, 9.4], "r²SCAN+rVV10": [-0.86, 0.52, 7.8, 8.7, 9.4], "optB88-vdW": [-0.59, 0.6, 7.0, 8.1, 8.8], "RPBE": [-0.45, 0.65, 6.4, 7.6, 8.4], "bonds_at_the_saddle": "C–C 1.82 Å", "log10_prefactor": 13.3}, {"step": "CH2C(O)CHCO* → CH2C(CH)O* + CO*", "times": "3", "rev-vdW-DF2": [-0.26, 0.82, 5.4, 6.9, 7.9], "r²SCAN+rVV10": [-0.28, 0.91, 4.4, 6.1, 7.3], "optB88-vdW": [-0.23, 0.81, 5.5, 7.0, 8.0], "RPBE": [-0.44, 0.6, 7.7, 8.8, 9.6], "bonds_at_the_saddle": "C–C 1.83 Å", "log10_prefactor": 14.1}, {"step": "CH2C(CH)O* → CH2C(C)O* + H*", "times": "3", "rev-vdW-DF2": [-0.1, 0.45, 10.3, 10.9, 11.4], "r²SCAN+rVV10": [-0.17, 0.56, 9.1, 10.0, 10.6], "optB88-vdW": [-0.02, 0.47, 10.1, 10.8, 11.3], "RPBE": [-0.04, 0.23, 12.6, 12.9, 13.1], "bonds_at_the_saddle": "C–H 1.55 Å", "log10_prefactor": 14.9}, {"step": "CH2C(C)O* → CH2CO* + C*", "times": "3", "rev-vdW-DF2": [-0.29, 0.55, 8.4, 9.3, 10.0], "r²SCAN+rVV10": [-0.39, 0.65, 7.3, 8.5, 9.3], "optB88-vdW": [-0.27, 0.54, 8.5, 9.4, 10.1], "RPBE": [-0.27, 0.39, 10.1, 10.8, 11.2], "bonds_at_the_saddle": "C–C 1.99 Å", "log10_prefactor": 14.2}, {"step": "CH2CO* → CHCO* + H*", "times": "3", "rev-vdW-DF2": [-0.17, 0.5, 9.6, 10.3, 10.8], "r²SCAN+rVV10": [-0.14, 0.56, 8.9, 9.7, 10.3], "optB88-vdW": [-0.12, 0.55, 9.0, 9.8, 10.4], "RPBE": [-0.26, 0.4, 10.6, 11.2, 11.6], "bonds_at_the_saddle": "C–H 1.54 Å", "log10_prefactor": 14.7}, {"step": "CHCO* → CO* + CH*", "times": "3", "rev-vdW-DF2": [-1.19, 0.24, 11.0, 11.4, 11.7], "r²SCAN+rVV10": [-1.33, 0.2, 11.4, 11.8, 12.0], "optB88-vdW": [-1.13, 0.32, 10.1, 10.7, 11.0], "RPBE": [-1.11, 0.31, 10.2, 10.8, 11.1], "bonds_at_the_saddle": "C–C 1.59 Å", "log10_prefactor": 13.5}, {"step": "CO* → CO(g)", "times": "6", "rev-vdW-DF2": [2.1, 2.1, -5.7, -1.9, 0.7], "r²SCAN+rVV10": [2.3, 2.3, -7.8, -3.7, -0.8], "optB88-vdW": [2.0, 2.0, -4.6, -1.0, 1.5], "RPBE": [1.58, 1.58, -0.2, 2.7, 4.6], "log10_prefactor": 16.6}, {"step": "CH* → C* + H*", "times": "6", "rev-vdW-DF2": [0.28, 1.03, 3.5, 5.2, 6.4], "r²SCAN+rVV10": [0.17, 0.98, 3.9, 5.6, 6.8], "optB88-vdW": [0.35, 1.09, 2.8, 4.6, 5.9], "RPBE": [0.37, 1.1, 2.7, 4.5, 5.9], "bonds_at_the_saddle": "C–H 1.61 Å", "log10_prefactor": 14.2}, {"step": "2 H* → H2*, with no saddle by assumption", "times": "21/2", "note": "Many starts of H2* fell apart as they relaxed on the learned potential PET-MAD, so the simulation lets it split and rejoin with no saddle, beside any path that has one. DFT didn't test that.", "reaction_energy_eV": {"rev-vdW-DF2": 0.57, "r²SCAN+rVV10": 0.62, "optB88-vdW": 0.53, "RPBE": 0.53}}, {"step": "H2* → H2(g)", "times": "21/2", "rev-vdW-DF2": [0.47, 0.47, 9.4, 10.2, 10.7], "r²SCAN+rVV10": [0.65, 0.65, 7.4, 8.6, 9.3], "optB88-vdW": [0.39, 0.39, 10.3, 10.9, 11.3], "RPBE": [0.22, 0.22, 12.0, 12.3, 12.6], "log10_prefactor": 14.3}, {"step": "Rh* → Rh(s)", "values": "as above"}]}, "by_thermodynamics": {"about": "Each reactant's most favourable overall reaction by itself or with the film, whatever its rate, among the calculated solids and this network's gases, by rev-vdW-DF2's free energy at 300 °C.", "Rh(acac)3": {"reaction": "Rh(acac)3(g) → Rh(s) + 27/4 C(s) + 3 CO2(g) + 21/4 CH4(g)", "electronic energy, and free energy at 200, 300 and 400 °C with each gas at 1 bar, in eV": {"rev-vdW-DF2": [-4.12, -9.22, -10.18, -11.11], "r²SCAN+rVV10": [-3.84, -8.94, -9.89, -10.83], "optB88-vdW": [-4.01, -9.11, -10.07, -11.0], "RPBE": [-4.95, -10.05, -11.01, -11.94]}, "agreement": "The functionals agree on the sign at 300 °C, where they differ by up to 1.12 eV, or 11% of its mean size."}, "CH3CH2OH": {"reaction": "CH3CH2OH(g) → 1/2 CO2(g) + 3/2 CH4(g)", "electronic energy, and free energy at 200, 300 and 400 °C with each gas at 1 bar, in eV": {"rev-vdW-DF2": [-0.68, -1.36, -1.48, -1.6], "r²SCAN+rVV10": [-0.68, -1.36, -1.48, -1.6], "optB88-vdW": [-0.71, -1.4, -1.52, -1.63], "RPBE": [-0.92, -1.61, -1.72, -1.84]}, "agreement": "The functionals agree on the sign at 300 °C, where they differ by up to 0.24 eV, or 15% of its mean size."}}, "decomposition_in_the_gas": {"method": "Single points in Gaussian bases in our DFT code, on PBE0-D3(BJ) structures, for the single steps that a search with the learned potential OrbMol-v2 found likeliest. Saddles have transition-state theory's rates, and bonds that break without one a ceiling, from rejoining at every collision. The rates are for 10 Pa of the vapour in 100 Pa of N2, and are forward ones alone, so less is lost where the products rejoin. Surfaces, chains and routes of several steps aren't counted, and can be far faster. Against 5 measured rates of silanes' and aluminium alkyls' eliminations at high pressure, the rates were off by a mean factor of 18.1 in ωB97M-V, 19.8 in PBE0-D3(BJ) and 86.0 in r²SCAN-D4. As free-energy barriers, in ωB97M-V, 8 differences between them of over 0.2 eV (0.68 on average) were 29% off, and 100% had the right sign. So ωB97M-V missed our pass mark (tenfold, with differences under 50% off and 85% right in sign). No transition metal's rate was checked, nor the slowing at low pressure. These rates aren't in the simulation.", "Rh(acac)3": {"fastest_at_400_°C": "Rh(acac)3 → Rh(acac)2 + acac", "log10 of a ceiling on the calculated channels' forward rate per second at 200, 300 and 400 °C": {"ωB97M-V": [-8.3, -3.0, 0.8], "PBE0-D3(BJ)": [-8.3, -2.9, 0.8], "r²SCAN-D4": [-11.1, -5.8, -1.7], "ωB97M(2)": [-11.8, -5.9, -1.7]}}, "CH3CH2OH": {"fastest_at_400_°C": "CH3CH2OH → C2H4 + H2O", "log10 of the calculated channels' forward rate per second at 200, 300 and 400 °C": {"ωB97M-V": [-16.4, -11.2, -7.5], "PBE0-D3(BJ)": [-16.1, -10.9, -7.2], "r²SCAN-D4": [-14.7, -9.7, -6.2], "ωB97M(2)": [-16.9, -11.6, -7.8], "CCSD(T)": [-17.1, -11.8, -7.9]}}}}, "simulated_growth": {"about": "Simulated every 25 °C. Growth is the metal's atoms a nm² in the last cycle, and counts from 0.15. It's unlimited, as in chemical vapour deposition, if it's over 30 or if a dose of the precursor by itself still deposits over a quarter as much after 200 to 1,900 s of it, on the shared steps, which lack any traps or routes that this cycle's add. That deposit may then still be changing, by tenfold or more. What one reactant deposits otherwise is named at about that share, and etching is a net loss of the metal. Such rates assume an endless supply of gas. Self-limited growth needn't be saturated, since the cycle may clear the residues that stop a reactant by itself. A window is where growth is self-limited, the metal's share of the deposit is within 9 at.% of the film's, the precursor doesn't go on depositing with its residues, and no foreign solid is named. One is named only if it's favoured at the end of every dose (in unlimited growth, of the precursor's), among the elements and the incomplete set of compounds, nearly all binary, that were calculated. The face also has to hold over one atom a nm² of each of its foreign elements, even if only in whole ligands, so a solid may be favoured within a window too. Of several, the one that gains most for each of its atoms is named, though another may be more stable. All four functionals put every checked deposition from a halide, a carbonyl or RuO4 too far uphill, by about half of its enthalpy's mean size, so a lack of growth, or etching, may be false even where they agree.", "doubt": "The precursor's carbon has no sink in the model's main runs, so any that stays shuts the face, and limits the growth by assumption. A lack of deposition by the precursor alone, or a window's upper end, is therefore no sign that it's stable. In the other limit, if its carbon can also become graphite with no barrier, which may be too easy, the precursor alone first goes on depositing at 225 °C in rev-vdW-DF2. Only bare C atoms and chains become graphite, so any other fragments can jam the face, and delay that by over 100 K.", "rev-vdW-DF2": {"outcomes": {"50 to 650 °C": "no growth of Rh, with solid C favoured"}, "°C": [100, 150, 200, 250, 300, 350, 400], "Rh in a cycle": [0, 0, 0, 0, 0, 0, 0], "Rh from the precursor alone, with no sink for its carbon": [0, 0, 0, 0, 0, 0, 0], "Rh from the precursor alone, if its residues can form solids, and its carbon graphite, with no barrier": [0, 0, 0.063, 1.3, 15, 120, 770], "C left in broken ligands by its first dose": [8.2, 8.8, 8.0, 7.2, 6.6, 5.9, 5.2], "at_400_°C_where_the_cycles_give_no_growth": {"left_on_each_nm2": {"C2*": 4.8, "C*": 1.1, "CHC*": 0.057}}}, "r²SCAN+rVV10": {"outcomes": {"50 to 650 °C": "no growth of Rh, with solid C favoured"}, "°C": [100, 150, 200, 250, 300, 350, 400], "Rh in a cycle": [0, 0, 0, 0, 0, 0, 0], "Rh from the precursor alone, with no sink for its carbon": [0, 0.0091, 0, 0, 0, 0, 0], "Rh from the precursor alone, if its residues can form solids, and its carbon graphite, with no barrier": [0, 0.02, 0.038, 0.66, 7.9, 73, 460], "C left in broken ligands by its first dose": [8.3, 8.5, 11, 7.8, 7.9, 7.7, 7.3], "at_400_°C_where_the_cycles_give_no_growth": {"left_on_each_nm2": {"C2*": 5.1, "C*": 0.87, "CHC*": 0.19, "CH*": 0.072}}}, "optB88-vdW": {"outcomes": {"50 to 650 °C": "no growth of Rh, with solid C favoured"}, "°C": [100, 150, 200, 250, 300, 350, 400], "Rh in a cycle": [0, 0, 0, 0, 0, 0, 0], "Rh from the precursor alone, with no sink for its carbon": [0.005, 0, 0, 0, 0, 0, 0], "Rh from the precursor alone, if its residues can form solids, and its carbon graphite, with no barrier": [0.0052, 0.014, 0.28, 5.0, 55, 430, 2500], "C left in broken ligands by its first dose": [8.8, 9.8, 8.0, 7.5, 7.0, 6.2, 5.3], "at_400_°C_where_the_cycles_give_no_growth": {"left_on_each_nm2": {"C2*": 4.3, "C*": 1.5}, "most_limiting_step": "C2H2* → C2H2(g), in the dose and purge of CH3CH2OH. Its barrier on the bare face is 2.71 eV. Made ten times faster both ways, it raises the growth a few cycles later from 1.2e-06 to 0.00024, the most of 31 tried that pile up no residue. Over the last 20 of 200 more cycles the mean growth is 0.00024 with that haste, and 1.2e-06 without."}}, "RPBE": {"outcomes": {"50 to 325 °C": "no growth of Rh", "350 to 650 °C": "no growth of Rh, with solid C favoured"}, "°C": [100, 150, 200, 250, 300, 350, 400], "Rh in a cycle": [0, 0, 0, 0, 0, 0, 0], "Rh from the precursor alone, with no sink for its carbon": [0, 0, 0, 0, 0, 0, 0], "Rh from the precursor alone, if its residues can form solids, and its carbon graphite, with no barrier": [0, 0, 0, 0, 0, 0, 0], "C left in broken ligands by its first dose": [0, 0, 0, 0, 0, 0, 0], "at_400_°C_where_the_cycles_give_no_growth": {"left_on_each_nm2": {"C*": 1.3}}}, "rev-vdW-DF2, if every adsorbate crowds every other": {"50 to 650 °C": "no growth of Rh, with solid C favoured"}}, "one_simulated_cycle": {"about": "Cycle 25 of rev-vdW-DF2's simulation at 400 °C, on each nm². Only the largest amounts are given.", "doses": [{"dose": "Rh(acac)3", "gases_given_off_less_taken_up": {"H2(g)": 0.019}, "left_after_its_purge": {"C2*": 4.9, "C*": 1.1}}, {"dose": "CH3CH2OH", "gases_given_off_less_taken_up": {"H2(g)": 1.1, "CH3CH2OH(g)": -0.58, "CO(g)": 0.3, "CH3CHO(g)": 0.2, "C2H2(g)": 0.14, "CH2CO(g)": 0.05, "CH2CHOH(g)": 0.044}, "left_after_its_purge": {"C2*": 4.8, "C*": 1.1, "CHC*": 0.057}}]}, "simulated_window_up_to_400_°C": {"rev-vdW-DF2": "none", "r²SCAN+rVV10": "none", "optB88-vdW": "none", "RPBE": "none", "agreement": "No functional has one.", "rev-vdW-DF2, if every adsorbate crowds every other": "none"}}